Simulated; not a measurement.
{"formula": "Cu2MnAlSe4", "space_group": "I-4", "property": "surface energy and work function", "of": {"face": "(0 0 1)", "terminations": ["half a plane of CuMn, with 2 Se at 1.45 Å beneath it as cut", "half a plane of CuMn, with 2 Se at 1.45 Å beneath it as cut"]}, "method": {"name": "r²SCAN on a slab", "program": "dft", "known_error": "In our r²SCAN tests on four faces of Fe and Ni, work functions were 0.25 to 1.0 eV too low, and Fe's mean surface energy matched measurement; other magnets' are untested."}, "notes": ["The slab was started in the crystal's magnetic order, and no other was tried at the face.", "The surface stress is rough: in our test on one face of a metal, it went from 0.8 to 1.9 N/m with the mesh and the thickness.", "The moments are sizes, for each element's outermost atoms, however deep those lie. Each is within a sphere whose radius is about 0.4 of its atom's shortest bond, so a change in that bond at the face changes the value by that alone.", "The cut leaves half of one plane on each side, and a face that ends in a whole plane can have very different values.", "The cut breaks 6.4 Cu–Se (2.41 Å) and 6.4 Mn–Se (2.49 Å) bonds per nm², for the two new faces together.", "The slab's two sides end in the same planes, but their atoms may lie differently, so its energy and stress are their means, and any pair of numbers has one for each.", "The slab is bare and stoichiometric. A learned potential (PET-OMat) chose its cut and starting positions, from which r²SCAN relaxed it, with its middle held. A reconstruction may have been missed, and no other thickness was tried.", "The remaining notes are on the crystal's structure and ground state.", "Without a U, r²SCAN can turn an insulating sulfide or selenide with moments into a metal, as r²SCAN did GaV₄S₈ in our tests, though most such metals had no gap in HSE06 either.", "r²SCAN can give a metal moments that are too large, or that the real one lacks, and can choose the wrong order."], "caution": "Some of these results are doubtful; see the notes after them.", "structure": {"cell": {"a": 5.587, "c": 11.284}, "sites": [["Cu", "2a", 0, 0, 0], ["Cu", "2c", 0, 0.5, 0.25], ["Mn", "2b", 0, 0, 0.5], ["Al", "2d", 0, 0.5, 0.75], ["Se", "8g", 0.2437, 0.2426, 0.1282]], "relaxed_in": "r²SCAN", "starting_structure": "a calculated one, made by putting other elements into a structure from the Materials Project or the Crystallography Open Database and relaxing it with the learned potential PET-OMat", "slab": {"atoms": 32, "thickness_A": 11.3, "surface_cell": {"a": 5.59, "b": 11.17, "gamma": 90.0}}}, "values": {"mean_surface_energy_J_per_m2": 0.66, "work_function_eV": [5.45, 5.83], "mean_tensile_surface_stress_averaged_over_directions_N_per_m": 0.1, "outer_atoms_move_out_from_slab_middle_A": [{"Cu": -1.49, "Mn": -1.31}, {"Cu": -2.29, "Mn": -2.53}], "moment_within_spheres_of_topmost_atoms_μB": [{"Mn": 4.08}, {"Mn": 3.97}], "their_moment_within_spheres_in_the_crystal_μB": [{"Mn": 4.12}, {"Mn": 4.12}]}, "ground_state": {"method": "r²SCAN", "program": "dft", "energy_above_hull_meV_per_atom": 8, "magnetic_order": "ferromagnetic"}, "notes_on_the_results": {"notes": ["Relaxing forms new Mn–Se bonds of 2.44 Å in place of severed ones.", "It moves Mn atoms by up to 2.8 Å, so the values are of a face that has rearranged, and may no longer end as it was cut.", "The remaining notes are on the crystal's structure and ground state.", "The Mn ions lie on a symmetry axis and, by a rough count from the net moment, may have their d level partly filled. Uniform strains that split it led to no clearly lower state, but no run started from a Jahn–Teller distortion that alternates from ion to ion. So r²SCAN could have missed a gap that needs such a distortion, or an order of the orbitals or charges."]}, "run_times": {"this_property": ["The learned potential PET-OMat, first guess at the structure, which DFT may not use (8 atoms): 13 s on 4 vCPUs (AMD EPYC).", "The learned potential PET-OMat, screening and relaxations of candidate slabs, 3 runs (at most 96 atoms): from 49 s (1 face) to 4.3 min (14 faces) on 16 vCPUs, summing to 6.0 min.", "r²SCAN relaxation in a fixed cell, 4 runs (spin-polarised, cell with vacuum): from 2.7 min (24 atoms, 36 k-points, 6 steps) to 5.4 min (48 atoms, 24 k-points, 6 steps) on 16 vCPUs (AMD EPYC), summing to 16 min.", "r²SCAN single point, 8 runs (spin-polarised): from 50 s (8 atoms, 1,088 k-points) to 5.8 min (48 atoms, 48 k-points, cell with vacuum) on 16 vCPUs (AMD EPYC), summing to 21 min.", "Together these used 12 vCPU-hours.", "These runs were for 4 cuts of its faces together."]}}